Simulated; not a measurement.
{"material": "monolayer MoSe₂ on Pt(110)", "family": "contacts to monolayer semiconductors", "design": {"channel": "MoSe2", "contact": "Pt", "face": "(110)"}, "system": "monolayer MoSe₂ on Pt(110)", "channel": "MoSe₂", "contact": "Pt", "contact_structure": "fcc", "contact_face": "(110)", "method": "One unstrained sheet on a slab of the contact, relaxed in r²SCAN+rVV10 by our DFT code, with 0.1 eV of Gaussian smearing, from a structure that the learned potential PET-MAD had chosen and relaxed. The Fermi level and the electrostatic potential are from r²SCAN+rVV10 single points in our DFT code. The work of separation is from r²SCAN+rVV10 single points on the whole and its two parts, in our DFT code. The free sheet's HSE06 band edges, from our DFT code, with corrections for spin–orbit coupling and the k-mesh from r²SCAN+rVV10 in VASP 6.6.1 (our patched build), are placed by the electrostatic potential at the sheet's innermost atoms. The values are the cells' weighted mean. The sheet can shift the work function even of this contact's underside, so that is taken from a single point on each bare slab, with the contact's atoms left in place, in r²SCAN+rVV10 in our DFT code. The change in the vacuum level is counted from that bare underside too, so it includes any change that the sheet makes by moving the contact's top atoms.", "check_against_measurements": {"summary": "Against published spectra of 18 monolayers on clean conductors (such as those of Bruix et al.), hole barriers were 0.20 eV off (root mean square, and 0.64 at worst), and the change from one channel to another 0.13 eV off, while three monolayer transistors' electron barriers (Xing et al. and Liu et al.) were 0.16 to 0.63 eV under the calculated ones. The change from one contact to another is much less sure: in those spectra it was 0.23 eV off, no better than predicting no change (0.20), and in devices, mostly of thicker flakes that were calculated as one sheet, it was 0.34 eV off against 0.42, a gain that rests on one laboratory's series, with only 5 of 14 large calculated changes measured at half their size or more. One more measured contact gave no result, as its relaxation didn't settle. A later comparison, with one spectrum each of MoSSe, WSSe, PtTe₂, phosphorene, arsenene and PbI₂ (such as that of Sakano et al.), was worse: their hole barriers were 0.38 eV off (0.73 for phosphorene), and a change of channel 0.41 eV, against 0.73 for predicting none. Beyond those, only the dichalcogenides of Mo and W, PtSe₂, InSe and GaSe were compared. The other properties, the metallic compounds and most of the other contacts weren't.", "properties": {"electron barrier": {"bar": "missed, with an error of 0.23 eV in a change of contact in spectra, against 0.20 for predicting no change, though it met the bar in devices and, over all the spectra, for a change of channel", "least_change_taken_as_resolved": "0.45 eV"}, "hole barrier": {"bar": "missed, with an error of 0.23 eV in a change of contact in spectra, against 0.20 for predicting no change, though it met the bar in devices and, over all the spectra, for a change of channel", "least_change_taken_as_resolved": "0.45 eV"}}, "failed": {"a barrier's change between two contacts, against spectra": "an error in a change of 0.23 eV, against a bar of 0.40 and 0.20 for predicting no change, though it beat that against devices"}}, "limits": "This is an ideal, clean and static contact to an undoped sheet, unlike a metal that is evaporated straight onto one. The free sheet's edges are moved rigidly, which leaves out the contact's screening of the gap and the mixing of their states. Barriers read from transistors can be far lower. Only pure Fe, Co and Ni have spin, and no charge density wave is looked for, though a contact's free top layer can relax into one. A thin slab's work function and the change in its vacuum level swing with its thickness, and the sheet can settle differently on each slab. Here the two slabs' changes are 0.19 eV apart (3.5% of the work function).", "caution": "Some of these results are doubtful; see the notes after them.", "definitions": "The electron barrier is the sheet's conduction edge less the Fermi level, and the hole barrier the Fermi level less its valence edge. The spacing is between the two facing planes of atoms. The work of separation parts the two without letting either relax.", "free_sheet": {"structure": "2H", "lattice_A": [3.304, 3.304], "ionisation_energy_eV": 5.622, "electron_affinity_eV": 3.817}, "values": {"electron_barrier_eV": 0.933, "hole_barrier_eV": 0.872, "work_function_of_slab_underside_eV": 5.358, "vacuum_level_change_on_adding_sheet_eV": -0.669, "rigid_work_of_separation_J_per_m2": 1.666, "spacing_between_outer_planes_A": 2.299}, "cells": [{"contact_thickness": "6 planes", "contact_strains": [0.0309, -0.018], "area_A2": 66.16, "weight": 0.5, "values": {"electron_barrier_eV": 0.923, "hole_barrier_eV": 0.882, "work_function_of_slab_underside_eV": 5.435, "vacuum_level_change_on_adding_sheet_eV": -0.764, "rigid_work_of_separation_J_per_m2": 1.757, "spacing_between_outer_planes_A": 2.277}, "largest_force_eV_per_A": 0.026, "structure_from_learned_potential": {"cell_A": [[0.0, 5.722, 0.0], [-11.563, -2.861, 0.0], [0.0, 0.0, 26.478]], "symbols": ["Mo", "Se", "Se", "Mo", "Se", "Se", "Mo", "Se", "Se", "Mo", "Se", "Se", "Mo", "Se", "Se", "Mo", "Se", "Se", "Mo", "Se", "Se", "Pt", "Pt", "Pt", "Pt", "Pt", "Pt", "Pt", "Pt", "Pt", "Pt", "Pt", "Pt", "Pt", "Pt", "Pt", "Pt", "Pt", "Pt", "Pt", "Pt", "Pt", "Pt", "Pt", "Pt", "Pt", "Pt", "Pt", "Pt", "Pt", "Pt", "Pt", "Pt", "Pt", "Pt", "Pt", "Pt"], "positions_A": [[-14.784, 1.0, 17.796], [-14.819, 2.919, 19.441], [-14.829, 2.902, 16.155], [-11.5, 0.987, 17.82], [-11.505, 2.922, 19.452], [-11.503, 2.895, 16.189], [-13.16, 3.879, 17.786], [-13.158, 5.766, 19.471], [-13.103, 5.76, 16.108], [-8.218, 0.996, 17.807], [-8.187, 2.922, 19.445], [-8.185, 2.899, 16.167], [-9.847, 3.883, 17.79], [-9.849, 5.767, 19.478], [-9.883, 5.762, 16.112], [-4.914, 1.007, 17.777], [-4.888, 2.912, 19.439], [-4.839, 2.906, 16.127], [-6.533, 3.872, 17.776], [-6.55, 5.771, 19.448], [-6.61, 5.767, 16.119], [0.008, 0.004, 13.791], [-3.786, 0.006, 13.792], [-7.624, 0.004, 13.837], [-0.018, 2.863, 13.911], [-3.937, 2.867, 13.825], [-7.762, 2.868, 13.791], [-9.643, 1.404, 12.507], [-1.917, 4.269, 12.5], [-5.779, 4.297, 12.484], [-9.643, -1.395, 12.514], [-1.919, 1.461, 12.505], [-5.783, 1.431, 12.484], [-7.708, 0.0, 11.131], [-11.563, 0.0, 11.131], [-3.854, 2.861, 11.131], [-7.708, 2.861, 11.131], [-11.563, 2.861, 11.131], [-3.854, 0.0, 11.131], [-5.781, -1.43, 9.676], [-9.636, -1.43, 9.676], [-1.927, 1.43, 9.676], [-5.781, 1.43, 9.676], [-9.636, 1.43, 9.676], [-1.927, 4.292, 9.676], [-3.854, 2.861, 8.197], [-7.708, 2.861, 8.197], [0.0, 0.0, 8.197], [-3.854, 0.0, 8.197], [-7.708, 0.0, 8.197], [0.0, 2.861, 8.197], [-1.927, 1.43, 7.0], [-5.781, 1.43, 7.0], [-9.636, 1.43, 7.0], [-1.927, 4.292, 7.0], [-5.781, -1.43, 7.0], [-9.636, -1.43, 7.0]]}, "structure_after_dft": {"cell_A": [[0.0, 5.722, 0.0], [-11.563, -2.861, 0.0], [0.0, 0.0, 26.478]], "symbols": ["Mo", "Se", "Se", "Mo", "Se", "Se", "Mo", "Se", "Se", "Mo", "Se", "Se", "Mo", "Se", "Se", "Mo", "Se", "Se", "Mo", "Se", "Se", "Pt", "Pt", "Pt", "Pt", "Pt", "Pt", "Pt", "Pt", "Pt", "Pt", "Pt", "Pt", "Pt", "Pt", "Pt", "Pt", "Pt", "Pt", "Pt", "Pt", "Pt", "Pt", "Pt", "Pt", "Pt", "Pt", "Pt", "Pt", "Pt", "Pt", "Pt", "Pt", "Pt", "Pt", "Pt", "Pt"], "positions_A": [[-14.775, 1.006, 17.759], [-14.818, 2.934, 19.392], [-14.84, 2.911, 16.102], [-11.497, 0.989, 17.77], [-11.503, 2.936, 19.389], [-11.503, 2.91, 16.129], [-13.166, 3.903, 17.74], [-13.148, 5.779, 19.428], [-13.104, 5.772, 16.043], [-8.224, 1.001, 17.764], [-8.185, 2.935, 19.393], [-8.171, 2.91, 16.11], [-9.84, 3.906, 17.743], [-9.853, 5.779, 19.434], [-9.882, 5.773, 16.044], [-4.918, 1.021, 17.741], [-4.881, 2.927, 19.398], [-4.827, 2.912, 16.074], [-6.524, 3.886, 17.739], [-6.556, 5.785, 19.404], [-6.614, 5.773, 16.065], [0.006, -0.005, 13.762], [-3.796, 0.001, 13.769], [-7.653, 0.002, 13.828], [-0.01, 2.864, 13.892], [-3.918, 2.862, 13.809], [-7.759, 2.859, 13.765], [-9.647, 1.398, 12.512], [-1.914, 4.265, 12.508], [-5.78, 4.301, 12.498], [-9.643, -1.393, 12.518], [-1.918, 1.466, 12.514], [-5.788, 1.431, 12.498], [-7.708, 0.0, 11.104], [-11.563, 0.0, 11.104], [-3.854, 2.861, 11.104], [-7.708, 2.861, 11.104], [-11.563, 2.861, 11.104], [-3.854, 0.0, 11.104], [-5.781, -1.43, 9.736], [-9.636, -1.43, 9.736], [-1.927, 1.43, 9.736], [-5.781, 1.43, 9.736], [-9.636, 1.43, 9.736], [-1.927, 4.292, 9.736], [-3.854, 2.861, 8.25], [-7.708, 2.861, 8.25], [0.0, 0.0, 8.25], [-3.854, 0.0, 8.25], [-7.708, 0.0, 8.25], [0.0, 2.861, 8.25], [-1.927, 1.43, 7.078], [-5.781, 1.43, 7.078], [-9.636, 1.43, 7.078], [-1.927, 4.292, 7.078], [-5.781, -1.43, 7.078], [-9.636, -1.43, 7.078]]}}, {"contact_thickness": "7 planes", "contact_strains": [0.0309, -0.018], "area_A2": 66.16, "weight": 0.5, "values": {"electron_barrier_eV": 0.943, "hole_barrier_eV": 0.862, "work_function_of_slab_underside_eV": 5.28, "vacuum_level_change_on_adding_sheet_eV": -0.575, "rigid_work_of_separation_J_per_m2": 1.576, "spacing_between_outer_planes_A": 2.321}, "largest_force_eV_per_A": 0.021, "structure_from_learned_potential": {"cell_A": [[0.0, 5.722, 0.0], [-11.563, -2.861, 0.0], [0.0, 0.0, 27.873]], "symbols": ["Mo", "Se", "Se", "Mo", "Se", "Se", "Mo", "Se", "Se", "Mo", "Se", "Se", "Mo", "Se", "Se", "Mo", "Se", "Se", "Mo", "Se", "Se", "Pt", "Pt", "Pt", "Pt", "Pt", "Pt", "Pt", "Pt", "Pt", "Pt", "Pt", "Pt", "Pt", "Pt", "Pt", "Pt", "Pt", "Pt", "Pt", "Pt", "Pt", "Pt", "Pt", "Pt", "Pt", "Pt", "Pt", "Pt", "Pt", "Pt", "Pt", "Pt", "Pt", "Pt", "Pt", "Pt", "Pt", "Pt", "Pt", "Pt", "Pt", "Pt"], "positions_A": [[-14.331, 3.871, 19.171], [-14.352, 5.773, 20.838], [-14.402, 5.768, 17.518], [-11.025, 3.86, 19.199], [-11.056, 5.783, 20.841], [-11.058, 5.763, 17.558], [-12.71, 6.731, 19.172], [-12.693, 8.633, 20.84], [-12.637, 8.629, 17.517], [-7.741, 3.85, 19.218], [-7.738, 5.785, 20.851], [-7.74, 5.758, 17.584], [-9.396, 6.743, 19.188], [-9.395, 8.63, 20.873], [-9.354, 8.624, 17.511], [-4.456, 3.86, 19.195], [-4.423, 5.782, 20.838], [-4.418, 5.763, 17.554], [-6.083, 6.742, 19.185], [-6.084, 8.629, 20.87], [-6.131, 8.624, 17.509], [-0.063, 0.004, 15.218], [-3.904, 0.006, 15.175], [-7.709, 0.006, 15.173], [0.051, 2.866, 15.172], [-3.786, 2.864, 15.207], [-7.701, 2.865, 15.285], [-9.627, 1.466, 13.934], [-1.927, 4.296, 13.91], [-5.788, 4.268, 13.927], [-9.625, -1.456, 13.929], [-1.922, 1.431, 13.909], [-5.787, 1.463, 13.931], [-7.708, 0.0, 12.5], [-11.563, 0.0, 12.5], [-3.854, 2.861, 12.5], [-7.708, 2.861, 12.5], [-11.563, 2.861, 12.5], [-3.854, 0.0, 12.5], [-5.781, -1.43, 11.085], [-9.636, -1.43, 11.085], [-1.927, 1.43, 11.085], [-5.781, 1.43, 11.085], [-9.636, 1.43, 11.085], [-1.927, 4.292, 11.085], [-3.854, 2.861, 9.696], [-7.708, 2.861, 9.696], [0.0, 0.0, 9.696], [-3.854, 0.0, 9.696], [-7.708, 0.0, 9.696], [0.0, 2.861, 9.696], [-1.927, 1.43, 8.187], [-5.781, 1.43, 8.187], [-9.636, 1.43, 8.187], [-1.927, 4.292, 8.187], [-5.781, -1.43, 8.187], [-9.636, -1.43, 8.187], [0.0, 0.0, 7.0], [-3.854, 0.0, 7.0], [-7.708, 0.0, 7.0], [0.0, 2.861, 7.0], [-3.854, 2.861, 7.0], [-7.708, 2.861, 7.0]]}, "structure_after_dft": {"cell_A": [[0.0, 5.722, 0.0], [-11.563, -2.861, 0.0], [0.0, 0.0, 27.873]], "symbols": ["Mo", "Se", "Se", "Mo", "Se", "Se", "Mo", "Se", "Se", "Mo", "Se", "Se", "Mo", "Se", "Se", "Mo", "Se", "Se", "Mo", "Se", "Se", "Pt", "Pt", "Pt", "Pt", "Pt", "Pt", "Pt", "Pt", "Pt", "Pt", "Pt", "Pt", "Pt", "Pt", "Pt", "Pt", "Pt", "Pt", "Pt", "Pt", "Pt", "Pt", "Pt", "Pt", "Pt", "Pt", "Pt", "Pt", "Pt", "Pt", "Pt", "Pt", "Pt", "Pt", "Pt", "Pt", "Pt", "Pt", "Pt", "Pt", "Pt", "Pt"], "positions_A": [[-14.318, 3.877, 19.146], [-14.354, 5.779, 20.807], [-14.405, 5.769, 17.478], [-11.014, 3.861, 19.168], [-11.051, 5.789, 20.8], [-11.069, 5.766, 17.508], [-12.714, 6.739, 19.146], [-12.68, 8.64, 20.809], [-12.627, 8.629, 17.476], [-7.737, 3.849, 19.172], [-7.734, 5.79, 20.795], [-7.735, 5.765, 17.525], [-9.398, 6.754, 19.146], [-9.383, 8.634, 20.833], [-9.356, 8.631, 17.456], [-4.458, 3.862, 19.165], [-4.419, 5.788, 20.798], [-4.399, 5.766, 17.505], [-6.072, 6.754, 19.144], [-6.089, 8.634, 20.83], [-6.121, 8.631, 17.455], [-0.067, 0.005, 15.18], [-3.911, 0.005, 15.136], [-7.711, 0.003, 15.129], [0.052, 2.867, 15.134], [-3.786, 2.866, 15.175], [-7.704, 2.865, 15.234], [-9.631, 1.468, 13.917], [-1.931, 4.299, 13.899], [-5.791, 4.265, 13.916], [-9.628, -1.459, 13.918], [-1.923, 1.435, 13.9], [-5.786, 1.466, 13.915], [-7.708, 0.0, 12.484], [-11.563, 0.0, 12.484], [-3.854, 2.861, 12.484], [-7.708, 2.861, 12.484], [-11.563, 2.861, 12.484], [-3.854, 0.0, 12.484], [-5.781, -1.43, 11.089], [-9.636, -1.43, 11.089], [-1.927, 1.43, 11.089], [-5.781, 1.43, 11.089], [-9.636, 1.43, 11.089], [-1.927, 4.292, 11.089], [-3.854, 2.861, 9.747], [-7.708, 2.861, 9.747], [0.0, 0.0, 9.747], [-3.854, 0.0, 9.747], [-7.708, 0.0, 9.747], [0.0, 2.861, 9.747], [-1.927, 1.43, 8.241], [-5.781, 1.43, 8.241], [-9.636, 1.43, 8.241], [-1.927, 4.292, 8.241], [-5.781, -1.43, 8.241], [-9.636, -1.43, 8.241], [0.0, 0.0, 7.073], [-3.854, 0.0, 7.073], [-7.708, 0.0, 7.073], [0.0, 2.861, 7.073], [-3.854, 2.861, 7.073], [-7.708, 2.861, 7.073]]}}], "notes_on_the_results": {"notes": ["the sheet is chemically bound, by over 1 J/m², so mixed states may lie in its gap, and the barriers only say where the free sheet's edges would lie"]}, "run_times": ["starting structure from the learned potential PET-MAD, 2 runs (57 to 63 atoms): 38 to 43 s each on 16 vCPUs (AMD EPYC).", "r²SCAN+rVV10 relaxation in our DFT code, 2 runs (57 to 63 atoms): 460 to 890 s each on 16 vCPUs (AMD EPYC, Intel Xeon).", "r²SCAN+rVV10 single point in our DFT code, 2 runs (57 to 63 atoms): 188 to 284 s each on 16 vCPUs (AMD EPYC).", "r²SCAN+rVV10 single points on the whole and its two parts in our DFT code, 2 runs (57 to 63 atoms): 364 to 682 s each on 16 vCPUs (AMD EPYC, Intel Xeon).", "single point in r²SCAN+rVV10, in our DFT code, 2 runs (36 to 42 atoms): 303 to 351 s each on 8 vCPUs (Intel Xeon)."]}